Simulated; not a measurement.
{"formula": "Ba2Au2Bi3", "space_group": "C2/m", "property": "electric field gradients and quadrupole couplings", "method": {"name": "r²SCAN+rVV10", "program": "dft", "known_error": "These runs use's own PAW data, which differ from the ground state's."}, "notes": ["Spin–orbit coupling is left out, which can move the gradients at and beside Au and Bi. In our tests it moved some heavy elements' by next to nothing, and Bi's in Bi₂Se₃ by over half."], "caution": "Some of these results are doubtful; see the notes after them.", "values": {"sites": {"Ba": {"Vzz_1e21_V_per_m2": 5.4, "asymmetry": 0.71, "isotope": "137Ba", "quadrupole_coupling_size_MHz": 30.8, "highest_NQR_line_MHz": 16.6}, "Au": {"Vzz_1e21_V_per_m2": 5.64, "asymmetry": 0.09, "isotope": "197Au", "quadrupole_coupling_size_MHz": 74.6, "highest_NQR_line_MHz": 37.4}, "Bi1": {"Vzz_1e21_V_per_m2": -102, "asymmetry": 0.59, "Vzz_axis": "at 80° to its shortest bond (to Au)", "isotope": "209Bi", "quadrupole_coupling_size_MHz": 1037, "highest_NQR_line_MHz": 168}, "Bi2": {"Vzz_1e21_V_per_m2": -37.9, "asymmetry": 0.74, "Vzz_axis": "along b", "isotope": "209Bi", "quadrupole_coupling_size_MHz": 386, "highest_NQR_line_MHz": 61.4}}}, "structure": {"cell": {"a": 11.804, "b": 4.795, "c": 8.078, "beta": 110.84}, "sites": [["Ba", "4i", 0.3544, 0, 0.2036], ["Au", "4i", 0.3447, 0, 0.7596], ["Bi", "2a", 0, 0, 0], ["Bi", "4i", 0.1138, 0, 0.4477]], "relaxed_in": "r²SCAN+rVV10", "starting_structure": "a calculated one from the Alexandria database"}, "ground_state": {"method": "r²SCAN+rVV10", "program": "dft", "energy_above_hull_meV_per_atom": 127, "magnetic_order": "none"}, "notes_on_the_results": {"notes": ["The gradients are for atoms at rest. Vzz is the tensor's principal value of largest size. A coupling is the size of eQVzz/h, for the isotope's tabulated quadrupole moment Q (Stone, IAEA, INDC(NDS)-0833, 2021, and for Bi arXiv:2503.19488). A site's number counts its element's sites in the structure's order.", "By Löwdin's projections in the DFT code, Bi1's p orbital along the axis of Vzz holds 1.36 electrons, and the two across it 0.99 each on average; Bi2's p orbital along the axis of Vzz holds 1.28 electrons, and the two across it 1.05 each on average. These counts move charge from anions to cations, so they compare only between sites with like neighbours, and to about 0.03 electron. In our tests such counts followed large changes of a gradient, but not always those of about 10%.", "The gradient at Au is less sure than the known error says. Those of linear gold(I) were 11 to 38% too small, and those of square-planar gold(III) up to 1.9 mm/s off, most of all where the measured one is near zero.", "At Ba and Au, a coarser mesh of k-points may change the gradient by up to a quarter, or by 0.04 × 10²¹ V/m² where it is small."]}, "run_times": {"this_property": ["r²SCAN+rVV10 single point with electric field gradients (7 atoms, 1,944 k-points): 76 s on 16 vCPUs (Intel Xeon).", "r²SCAN+rVV10 single point with electric field gradients on a coarser k-mesh as a check (7 atoms, 972 k-points): 74 s on 4 vCPUs (Intel Xeon).", "r²SCAN+rVV10 single point (7 atoms, 450 k-points): 23 s on 16 vCPUs (Intel Xeon).", "Together these used 31 vCPU-minutes."]}}